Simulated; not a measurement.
{"formula": "Ba3Sr3Ag4", "space_group": "Amm2", "property": "optical response and colour of a metal", "method": {"name": "r²SCAN", "program": "dft", "known_error": "In our tests on 21 metals, its reflectance near 633 nm missed the measured one by 4 percentage points in the median, but by 19 to 28 in copper, TiN and AuAl₂, and in an earlier test by 38 in VN."}, "notes": ["The spectrum is that of independent particles, without local fields or spin–orbit coupling. The free electrons' damping isn't calculated, but taken as 0.1 eV. The transitions between bands are smeared by 0.1 eV, and their lifetimes, which would smooth peaks and dips, are left out.", "A reflectance is a flat surface's at normal incidence, and the colour is that of its mirror reflection in daylight. They and ε are means over polarisations. The film is free-standing and has that mean ε, and the sunlight is AM1.5G. The sphere is far smaller than the wavelength, and a value for a range is a mean over photon energy. The dip is the lowest clear local minimum from 390 to 750 nm, and its place is only rough.", "r²SCAN puts the filled d bands of Ag too high, so any transitions from them begin too low, in a true metal by some tenths of an eV.", "The lowest plasmon is taken as the first energy at which ε₁ rises through zero with an ε₂ under 2, or under 5 if that zero is sharp. The strongest peak of energy loss can lie far higher. Over 8 eV ε₁ often grazes zero, so the plasmon can be many eV wide, and another zero could have counted. Its energy hasn't been tested against measurement."], "structure": {"cell": {"a": 4.814, "b": 12.487, "c": 12.499}, "sites": [["Ba", "2a", 0, 0, 0], ["Ba", "4d", 0, 0.1683, 0.3364], ["Sr", "2a", 0, 0, 0.666], ["Sr", "4e", 0.5, 0.2473, 0.5868], ["Ag", "2b", 0.5, 0, 0.2173], ["Ag", "2b", 0.5, 0, 0.4597], ["Ag", "4e", 0.5, 0.1168, 0.8301]], "relaxed_in": "r²SCAN", "starting_structure": "a calculated one from the Alexandria database"}, "values": {"unscreened_plasma_energy_of_free_electrons_eV": 2.09, "least_unscreened_plasma_energy_over_polarisations_eV": 1.93, "polarisation_of_plasmon_and_onset": "along a", "lowest_plasmon_eV": 8.03, "interband_onset_eV": null, "reflectance_percent": {"450 nm": 50, "550 nm": 55, "633 nm": 63, "650 nm": 64}, "permittivity_at_633_nm": {"ε1": -7.3, "ε2": 8.5}, "dip_in_reflectance": {"wavelength_nm": 480, "reflectance_percent": 48}, "interband_ε2": {"0.5 eV": 63, "0.75 eV": 47, "1 eV": 36, "1.25 eV": 22, "1.5 eV": 15, "2 eV": 8.0, "3 eV": 4.9, "5 eV": 2.6}, "plasmonic_quality_−ε1/ε2_at_633_nm": 0.86, "colour_CIELAB": {"L*": 79, "a*": 5, "b*": 6, "C*": 8}, "sunlight_absorbed_by_an_opaque_piece_percent": 38, "daylight_through_a_10_nm_film_percent": 50, "width_of_hyperbolic_range_eV": 0.0, "absorption_of_a_small_sphere_in_water_um2_per_um3": {"400 to 700 nm": 40, "700 to 1350 nm": 6.7}, "mean_interband_ε2_from_800_to_2500_nm": 35}, "ground_state": {"method": "r²SCAN", "program": "dft", "energy_above_hull_meV_per_atom": 11, "magnetic_order": "none"}, "notes_on_the_results": {"notes": ["The free electrons' plasma energy is 2.09 eV (2.2 along a, 2.1 along b and 1.9 along c). The plasmon is given for light polarised along a, where the crystal conducts best. That polarisation's ε₁ first rises through zero at 4.44 eV, but with an ε₂ of 2.6 that is too damped to count as a plasmon. With such a loss a zero counts only if its width is under a fifth of its energy, and this one's width is 4.37 eV. The lowest zero that is sharp, or has little loss, is the plasmon at 8.03 eV. By axis, the lowest plasmons are: none under 8 eV (a zero at 4.44 eV is too damped) along a, 4.61 eV (a zero at 0.44 eV is too damped) along b and 4.58 eV (a zero at 0.22 eV is too damped) along c.", "Up to 8 eV, the mean ε₂ of the transitions between bands has local peaks of 2.8 at 4.1 eV and 3.5 at 5.6 eV. For light polarised along a, the ε₂ of the transitions between bands is already over 1 at 0.3 eV, the lowest energy that is looked at, so no onset is given. A clear window, in which it stays under 1 just above the plasmon, is looked for only where the plasmon lies under 5 eV.", "Between 0.5 and 5 eV, a small sphere of it in water absorbs with its most prominent peak at 3.44 eV, where its cross-section for each volume is 150 μm² per μm³ and ε is −3.1 + 1.9i for the polarisation that absorbs most. The sphere's plasmon needs ε₁ near −3.5 and a small ε₂.", "From 7.60 eV to 8 eV, the highest that is looked at, ε₁ is negative for one polarisation and positive for another, and that is the widest of several such stretches. But to count as hyperbolic it has to be larger in size than ε₂ in both, and no such range is 0.05 eV wide. Within that stretch it comes nearest at 7.85 eV, where ε is −0.11 + 0.86i along a, 0.11 + 0.88i along b and 0.11 + 0.89i along c."]}, "run_times": {"this_property": ["r²SCAN single point with independent-particle optics (10 atoms, 160 k-points, 80-point k-mesh for the optics, 198 bands, k·p interpolation between the k-points): 3.1 min on 4 vCPUs (AMD EPYC)."]}}